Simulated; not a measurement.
{"material": "HfO2 with Y on 12.5% of the cation sites and compensating vacancies on 3.12% of the O sites, with the dopants clustered on neighbouring sites, stress-free", "series": ["HfO2 with 4 Y on cation sites and 2 anion vacancies, in a cell of 32 formula units, stress-free: the dopants' arrangement changes", "HfO2 with 4 X on cation sites and 2 anion vacancies, in a cell of 32 formula units, with the dopants clustered on neighbouring sites, stress-free: the element X changes"], "method": "Plane-wave PAW DFT in our DFT code, with static nuclei, in a neutral periodic cell of 32 formula units, Hf28Y4O62. Structures were searched with the learned potential PET-MAD, which also proposed the steps, and relaxed on r²SCAN+rVV10's forces at the k-point (¼, ¼, ¼). Values in r²SCAN, PBEsol and LDA are each relaxed again in that functional, on its own lattice, and HSE06's are single points on the r²SCAN+rVV10 structures. Energies, gaps and charges are taken on four k-points that include Γ, after a search for lower electronic states, which also tries spin in the main method, and in the others if the gap is narrow. A gap is between the last filled and the first empty level there, a defect's included. The smooth cutoff is centred at 570 eV, or 510 eV in HSE06. The cell's edges are free and its angles held. The polar phase's long axis is a, its polar and spacer layers alternate along b, and its polar axis is c. Space groups are those of the pure oxides. The starting state was tested for a plateau by relaxing its atoms further, towards 0.001 eV/Å, and then its cell if they moved, and any fall of over 0.5 meV per formula unit was kept. The reversed states and any minimum on a route weren't tested so. Coordinations are Hoppe's effective ones, with their weighted bond lengths. The dopants' and vacancies' sites aren't searched again in the reversed state, so it can differ in energy. Uniform reversal is a climbing elastic band on which the rows of anions along c are held in step, as is the ions' net shift along a and b. The atoms are otherwise free. A barrier is its top over the starting state. That top wasn't tested for a second unstable direction, so a lower way may lie beside it. The polarisation is half the charge that a reversal moves along c, by Berry phases. Those phases, and the images' and the reversed state's energies, are at (¼, ¼, ¼). The steepest slope is the field along c at which the band's own path would run downhill throughout. Nothing is relaxed in a field, so it only estimates the intrinsic coercive field. Real films switch by nuclei and moving walls, at lower fields. The free path holds no atoms, and its barrier depends on the cell's size. It was searched with PET-MAD, on which its way between the saddles rests. The other methods have only the saddle that is highest in the main one.", "known_errors": ["The checks against measurements give mean differences, for r²SCAN+rVV10 unless another method is named. Our marks were set beforehand. A value's is in brackets, and changes between compositions or stresses have to be within 50% of their size, with 80% going the right way.", "The polarisation by the tetragonal route, against spontaneous ones inferred from Y-doped HfO2 films: 12% off on 3 values (mark 20%). This met our marks.", "That polarisation, against √3 times the remanent one of (111) HfO2 films with Ce, Y or Zr: 2.1 times as large on 5 values (mark 20%); the changes are 46% off; 2 of 2 go the right way. This missed our marks. A remanent value counts only the part of a film that is polar and switches.", "The steepest slope of a uniform reversal's energy against its polarisation, on the route where it's least, against the coercive fields along c of (111) HfO2 films with Ce, Y or Zr: 7.7 times as large on 5 values (mark 50%). This missed our marks. Films switch by nuclei and moving walls.", "Barriers have no measured values. Other dopants weren't checked, nor the effects of vacancies or strain.", "VASP's r²SCAN+rVV10 differs by 4% on 22 barriers (of 74 meV per formula unit on average).", "In undoped crystals, on 24 barriers (of 106 meV per formula unit on average), the differences from the RPA are 5% for r²SCAN+rVV10, 7% for r²SCAN, 5% for PBEsol, 9% for LDA and 12% for HSE06.", "The free path is searched twice, the second time harder, and the lower sound one is kept. ", "Our DFT code warns that the Berry phases' mesh is coarse, but 2×2×4 k-points changed 15 polarisations by 0.3% at most.", "Another quasi-random arrangement of the dopants changed 48 uniform barriers by 11% on average, and 37 meV per formula unit at most."], "doubts": ["Some of these results are doubtful; see the notes after them."], "starting_state": {"r²SCAN+rVV10": {"a_b_c_A": [5.231, 5.066, 5.104], "volume_per_cation_site_A3": 33.81, "by_element": {"Y": {"coordination": 6.5, "bond_A": 2.262, "bader_charge_e": 2.24}, "Hf": {"coordination": 6.6, "bond_A": 2.128, "bader_charge_e": 2.73}, "O": {"coordination": 3.4, "bond_A": 2.139, "bader_charge_e": -1.38}}, "mean_anion_shifts_from_fluorite_A": {"tetragonal_along_a": 0.295, "polar_along_c": 0.225, "antipolar_along_c": 0.217}}, "gap_eV": {"r²SCAN+rVV10": 4.46, "HSE06": 5.62}}, "uniform_reversal": {"by the tetragonal structure": {"motion": "The threefold oxygens go back through their fluorite sites, and the same layers end polar.", "barrier_meV_per_formula_unit": {"r²SCAN+rVV10": 32.4, "r²SCAN": 37.1, "PBEsol": 32.9, "HSE06": 30.1}, "polarisation_uC_per_cm2": {"r²SCAN+rVV10": 38.2, "r²SCAN": 39.9, "PBEsol": 41.7}, "steepest_slope_as_a_field_there_and_back_MV_per_cm": {"r²SCAN+rVV10": [16.2, 6.2], "r²SCAN": [15.6, 6.7], "PBEsol": [17.4, 5.9]}, "reversed_state's_energy_meV_per_formula_unit": {"r²SCAN+rVV10": 18.0, "r²SCAN": 16.5, "PBEsol": 17.2}, "r²SCAN+rVV10": {"tetragonal_minimum": "yes", "anions'_mean_travel_against_the_cations_A": 0.414, "effective_charge_of_an_anion_over_that_travel_e": -2.01, "images": {"charge_switched_uC_per_cm2": [0.0, 4.1, 17.3, 23.7, 34.0, 42.4, 45.9, 51.2, 58.4, 65.1, 71.0, 76.4], "energy_meV_per_formula_unit": [0.0, 12.9, 23.9, 27.7, 31.6, 23.7, 17.9, 22.5, 30.6, 32.4, 29.5, 22.1, 18.0], "largest_force_left_eV_per_A": 0.07}}, "top": {"r²SCAN+rVV10": {"a_b_c_A": [5.192, 5.086, 5.103], "volume_per_cation_site_A3": 33.69, "by_element": {"Y": {"coordination": 6.8, "bond_A": 2.275, "bader_charge_e": 2.24}, "Hf": {"coordination": 6.5, "bond_A": 2.131, "bader_charge_e": 2.73}, "O": {"coordination": 3.4, "bond_A": 2.145, "bader_charge_e": -1.38}}, "mean_anion_shifts_from_fluorite_A": {"tetragonal_along_a": 0.228, "polar_along_c": -0.088, "antipolar_along_c": -0.055}}, "gap_eV": {"r²SCAN+rVV10": 4.66, "HSE06": 5.81}}}, "with the layers changing roles": {"motion": "The spacer layers turn polar as the polar ones turn into spacers. Halfway is the Pbcn structure, or the tetragonal one where the antipolar shift vanishes.", "barrier_meV_per_formula_unit": {"r²SCAN+rVV10": 57.1, "r²SCAN": 54.7, "PBEsol": 54.2, "HSE06": 53.5}, "polarisation_uC_per_cm2": {"r²SCAN+rVV10": 42.5, "r²SCAN": 41.3, "PBEsol": 42.7, "LDA": 43.9}, "steepest_slope_as_a_field_there_and_back_MV_per_cm": {"r²SCAN+rVV10": [10.9, 4.1], "r²SCAN": [10.9, 3.7], "PBEsol": [9.9, 3.6], "LDA": [9.1, 3.1]}, "reversed_state's_energy_meV_per_formula_unit": {"r²SCAN+rVV10": 44.8, "r²SCAN": 43.0, "PBEsol": 44.1, "LDA": 48.9}, "antipolar_shift_near_halfway_A": {"r²SCAN+rVV10": 0.04, "r²SCAN": 0.04, "PBEsol": 0.04, "LDA": 0.03}, "r²SCAN+rVV10": {"anions'_mean_travel_against_the_cations_A": 0.471, "effective_charge_of_an_anion_over_that_travel_e": -1.97, "images": {"charge_switched_uC_per_cm2": [0.0, -0.3, 1.0, 5.6, 11.2, 16.5, 24.5, 34.2, 46.9, 55.5, 62.5, 64.9, 73.8, 79.8, 85.0], "energy_meV_per_formula_unit": [0.0, 0.1, 0.3, 5.0, 16.0, 27.8, 36.7, 37.8, 44.2, 53.3, 57.0, 57.1, 52.1, 47.2, 44.8], "largest_force_left_eV_per_A": 0.07}}, "top": {"r²SCAN+rVV10": {"a_b_c_A": [5.233, 5.085, 5.098], "volume_per_cation_site_A3": 33.92, "by_element": {"Y": {"coordination": 6.5, "bond_A": 2.268, "bader_charge_e": 2.23}, "Hf": {"coordination": 6.3, "bond_A": 2.123, "bader_charge_e": 2.73}, "O": {"coordination": 3.3, "bond_A": 2.137, "bader_charge_e": -1.38}}, "mean_anion_shifts_from_fluorite_A": {"tetragonal_along_a": 0.275, "polar_along_c": -0.124, "antipolar_along_c": 0.128}}, "gap_eV": {"r²SCAN+rVV10": 4.35, "HSE06": 5.45}}}, "across the cation planes": {"motion": "The threefold oxygens go on through a plane of cations, by the Pbcm structure. That moves charge the opposite way to the other two routes.", "barrier_meV_per_formula_unit": {"r²SCAN+rVV10": 180.7, "r²SCAN": 188.7, "PBEsol": 175.5, "LDA": 176.8, "HSE06": 203.9}, "polarisation_uC_per_cm2": {"r²SCAN+rVV10": 71.3, "r²SCAN": 71.4, "PBEsol": 70.9, "LDA": 71.9}, "steepest_slope_as_a_field_there_and_back_MV_per_cm": {"r²SCAN+rVV10": [21.9, 33.9], "r²SCAN": [24.2, 34.7], "PBEsol": [22.8, 34.0], "LDA": [23.0, 34.2]}, "reversed_state's_energy_meV_per_formula_unit": {"r²SCAN+rVV10": 13.4, "r²SCAN": 13.0, "PBEsol": 11.9, "LDA": 13.3}, "r²SCAN+rVV10": {"anions'_mean_travel_against_the_cations_A": 0.777, "effective_charge_of_an_anion_over_that_travel_e": -2.0, "images": {"charge_switched_uC_per_cm2": [0.0, 6.7, 16.3, 30.7, 50.2, 71.8, 98.1, 116.1, 126.7, 134.5, 142.5], "energy_meV_per_formula_unit": [0.0, 7.4, 44.7, 105.4, 159.1, 180.9, 155.5, 121.7, 84.2, 30.3, 13.4], "largest_force_left_eV_per_A": 0.05}}, "top": {"r²SCAN+rVV10": {"a_b_c_A": [5.262, 5.005, 5.062], "volume_per_cation_site_A3": 33.33, "by_element": {"Y": {"coordination": 6.0, "bond_A": 2.248, "bader_charge_e": 2.23}, "Hf": {"coordination": 6.2, "bond_A": 2.115, "bader_charge_e": 2.71}, "O": {"coordination": 3.1, "bond_A": 2.117, "bader_charge_e": -1.37}}, "mean_anion_shifts_from_fluorite_A": {"tetragonal_along_a": 0.335, "polar_along_c": 0.606, "antipolar_along_c": 0.6}}, "gap_eV": {"r²SCAN+rVV10": 3.77, "HSE06": 4.89}}}}, "easiest_uniform_route": {"r²SCAN+rVV10": "by the tetragonal structure", "r²SCAN": "by the tetragonal structure", "PBEsol": "by the tetragonal structure", "HSE06": "by the tetragonal structure"}, "lowest_free_path_found": {"search": "PET-MAD relaxed 14 paths, towards 3 reversed states. The one that was kept, by its r²SCAN+rVV10 top, began as the route by the tetragonal structure, taken as a moving front. It has 3 high summits in PET-MAD, of which r²SCAN+rVV10 refined 1.", "barrier_meV_per_formula_unit": {"r²SCAN+rVV10": 25.5, "r²SCAN": 26.4, "PBEsol": 23.7, "HSE06": 23.5}, "r²SCAN+rVV10": {"barrier_eV_per_cell": 0.82, "barrier_over_the_lowest_uniform_one": 0.79, "rows_of_oxygen_at_the_top": {"under a fifth of the way": 0, "on their way": 4, "over four fifths of the way": 4}}, "top": {"r²SCAN+rVV10": {"a_b_c_A": [5.194, 5.087, 5.104], "volume_per_cation_site_A3": 33.72, "by_element": {"Y": {"coordination": 6.6, "bond_A": 2.273, "bader_charge_e": 2.24}, "Hf": {"coordination": 6.5, "bond_A": 2.13, "bader_charge_e": 2.73}, "O": {"coordination": 3.4, "bond_A": 2.143, "bader_charge_e": -1.38}}, "mean_anion_shifts_from_fluorite_A": {"tetragonal_along_a": 0.232, "polar_along_c": -0.09, "antipolar_along_c": -0.074}}, "gap_eV": {"r²SCAN+rVV10": 4.58, "HSE06": 5.72}}}, "changes": {"from": "HfO2 with Y on 12.5% of the cation sites and compensating vacancies on 3.12% of the O sites, stress-free", "the barrier to uniform reversal by the tetragonal structure, in meV per formula unit": {"r²SCAN+rVV10": -6.6, "r²SCAN": -4.2, "PBEsol": -3.0, "HSE06": -6.3, "methods_agree_on_the_sign": "yes among these, but there is no value in LDA", "note": "The other case's record lists a doubt on this."}, "the barrier to uniform reversal with the layers changing roles, in meV per formula unit": {"r²SCAN+rVV10": 7.8, "r²SCAN": 5.9, "PBEsol": 8.0, "HSE06": 7.6, "methods_agree_on_the_sign": "yes"}, "the barrier to uniform reversal across the cation planes, in meV per formula unit": {"r²SCAN+rVV10": -1.0, "r²SCAN": -1.3, "PBEsol": -1.2, "LDA": -0.6, "HSE06": -0.2, "methods_agree_on_the_sign": "too close to tell"}, "the barrier on the lowest free path found, in meV per formula unit": {"r²SCAN": -9.7, "PBEsol": -9.2, "HSE06": -9.1, "methods_agree_on_the_sign": "yes among these, but there is no value in LDA", "note": "The two paths differ in kind, as only one has its rows in step at its top."}, "the polarisation that reverses by the tetragonal structure, in μC/cm²": {"r²SCAN+rVV10": 0.8, "r²SCAN": 3.2, "PBEsol": 3.8, "methods_agree_on_the_sign": "yes among these, but there is no value in LDA", "note": "The other case's record lists a doubt on this."}, "the polarisation that reverses across the cation planes, in μC/cm²": {"r²SCAN+rVV10": 1.1, "r²SCAN": 0.9, "PBEsol": 1.0, "LDA": 1.0, "methods_agree_on_the_sign": "yes"}}, "r²SCAN+rVV10_structure_at_the_top_by_the_tetragonal_structure": {"cell_A": [[10.384, 0.0, 0.0], [0.0, 10.172, 0.0], [0.0, 0.0, 10.206]], "fractional_positions": {"Y": "0.9979 0.0085 0.0083; 0.0035 0.2490 0.2636; 0.2567 0.0118 0.2781; 0.2565 0.2454 0.0246", "Hf": "0.9916 0.9948 0.5127; 0.9912 0.2401 0.7583; 0.9956 0.5221 0.0238; 0.0047 0.4913 0.5210; 0.9844 0.7388 0.2792; 0.0090 0.7452 0.7675; 0.2581 0.0089 0.7748; 0.2412 0.2388 0.5321; 0.2568 0.4926 0.2769; 0.2696 0.5164 0.7391; 0.2661 0.7455 0.9996; 0.2471 0.7668 0.5067; 0.4896 0.9980 0.0260; 0.4925 0.0077 0.5263; 0.5019 0.2520 0.2735; 0.5183 0.2384 0.7791; 0.4933 0.4915 0.0252; 0.5078 0.4896 0.5250; 0.4926 0.7451 0.2721; 0.5228 0.7342 0.7759; 0.7562 0.0011 0.2679; 0.7593 0.9900 0.7708; 0.7434 0.2329 0.0282; 0.7451 0.2404 0.5200; 0.7591 0.4869 0.2688; 0.7748 0.4997 0.7779; 0.7356 0.7355 0.0357; 0.7305 0.7536 0.5087", "O": "0.1325 0.1160 0.1414; 0.1075 0.1192 0.4088; 0.1377 0.1128 0.6476; 0.1163 0.1521 0.8833; 0.1209 0.4132 0.1311; 0.1575 0.3702 0.4049; 0.1115 0.3741 0.6638; 0.1046 0.7070 0.1135; 0.0866 0.5967 0.3661; 0.1587 0.6199 0.6148; 0.1243 0.6010 0.8776; 0.1315 0.8568 0.3662; 0.0849 0.8550 0.6185; 0.1561 0.8714 0.8815; 0.3981 0.1281 0.1482; 0.3643 0.1524 0.4035; 0.3933 0.1364 0.6514; 0.3702 0.1161 0.8953; 0.3675 0.3791 0.1464; 0.4103 0.4061 0.3745; 0.3528 0.3870 0.6181; 0.3973 0.3755 0.8802; 0.3808 0.6244 0.1266; 0.3329 0.6507 0.3674; 0.4044 0.6338 0.6317; 0.3727 0.6242 0.8761; 0.3376 0.8790 0.1258; 0.3998 0.8842 0.3938; 0.3303 0.8993 0.6274; 0.4099 0.8697 0.8815; 0.6343 0.1096 0.1473; 0.6054 0.1206 0.3978; 0.6437 0.1119 0.6476; 0.6122 0.1063 0.8999; 0.6082 0.3596 0.1287; 0.6482 0.3680 0.3862; 0.5998 0.3537 0.6312; 0.6693 0.3531 0.8746; 0.6307 0.6113 0.1612; 0.5854 0.6315 0.4087; 0.6599 0.6145 0.6542; 0.6172 0.6046 0.9068; 0.5885 0.8518 0.1193; 0.6429 0.8653 0.3662; 0.5816 0.8588 0.6245; 0.6660 0.8472 0.8744; 0.8735 0.1242 0.1396; 0.8517 0.1231 0.3917; 0.8903 0.1187 0.6352; 0.8558 0.1369 0.8832; 0.8552 0.3790 0.1266; 0.8937 0.3827 0.3930; 0.8527 0.3667 0.6405; 0.9386 0.3954 0.8793; 0.8759 0.6186 0.1544; 0.8435 0.6264 0.4014; 0.9146 0.6082 0.6593; 0.8642 0.6384 0.9045; 0.8544 0.8684 0.1381; 0.8859 0.8767 0.3882; 0.8336 0.8722 0.6280; 0.9112 0.8874 0.8591"}}, "notes_on_the_results": {"doubts": ["In LDA, the reversed state of the route by the tetragonal structure distorted past our own limits for counting it as that phase, or changed its variant. It ended 0.32 Å rms from the pure polar phase, with 4 atoms over 0.7 Å from its sites, and 46% of the way to the tetragonal phase.", "In LDA no saddle was found near the free path's top, so it has no value there."]}, "run_times": ["tighter r²SCAN+rVV10 relaxations of the phases in our DFT code, 4 runs (94 atoms): 59 to 95 s each on 8 vCPUs (AMD EPYC 9755).", "one route's r²SCAN+rVV10 relaxations and elastic bands in our DFT code, with starts and steps from PET-MAD, 4 runs (94 atoms): 712 to 2,011 s each on 8 vCPUs (AMD EPYC 9755).", "a search for paths with PET-MAD, and its r²SCAN+rVV10 saddles in our DFT code, 2 runs (94 atoms): 1,250 to 1,831 s each on 16 vCPUs (AMD EPYC 9755).", "r²SCAN+rVV10 single points in our DFT code, with a search for lower electronic states and Bader charges (94 atoms): 3,561 s on 8 vCPUs (AMD EPYC 9755).", "the phases, bands and saddle relaxed again in r²SCAN, in our DFT code, with steps from PET-MAD (94 atoms): 2,243 s on 8 vCPUs (AMD EPYC 9755).", "tighter r²SCAN relaxations of the phases in our DFT code (94 atoms): 251 s on 8 vCPUs (AMD EPYC 9755).", "r²SCAN single points in our DFT code, with a search for lower electronic states (94 atoms): 795 s on 8 vCPUs (AMD EPYC 9755).", "the phases, bands and saddle relaxed again in PBEsol, in our DFT code, with steps from PET-MAD (94 atoms): 1,671 s on 8 vCPUs (AMD EPYC 9755).", "tighter PBEsol relaxations of the phases in our DFT code (94 atoms): 290 s on 8 vCPUs (Intel Xeon 6975P-C).", "PBEsol single points in our DFT code, with a search for lower electronic states (94 atoms): 249 s on 8 vCPUs (AMD EPYC 9755).", "the phases, bands and saddle relaxed again in LDA, in our DFT code, with steps from PET-MAD (94 atoms): 1,589 s on 8 vCPUs (AMD EPYC 9755).", "tighter LDA relaxations of the phases in our DFT code (94 atoms): 309 s on 8 vCPUs (AMD EPYC 9755).", "LDA single points in our DFT code, with a search for lower electronic states (94 atoms): 145 s on 8 vCPUs (AMD EPYC 9755).", "HSE06 single points in our DFT code, with a search for lower electronic states (94 atoms): 71 s on one H100.", "r²SCAN+rVV10 single points in our DFT code, with a search for lower electronic states and Berry phases (94 atoms): 2,683 s on 8 vCPUs (AMD EPYC 9755).", "r²SCAN single points in our DFT code, with a search for lower electronic states and Berry phases (94 atoms): 2,500 s on 8 vCPUs (AMD EPYC 9755).", "PBEsol single points in our DFT code, with a search for lower electronic states and Berry phases (94 atoms): 749 s on 8 vCPUs (AMD EPYC 9755).", "LDA single points in our DFT code, with a search for lower electronic states and Berry phases (94 atoms): 469 s on 8 vCPUs (AMD EPYC 9755)."]}